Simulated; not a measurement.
{"material": "amorphous Si₇₃Al₂₇ oxynitride with 58% N", "nominal_atomic_percent": {"Al": 11.04, "N": 34.29, "O": 24.83, "Si": 29.85}, "how_its_cells_were_made": "The learned potential PET-MAD-S 1.6 cooled 6 melts of about 100 atoms (starting temperature 3700 to 4400 K) at 82 to 96 K/ps, with its pressure corrected to DFT's, to 45% of their starting temperature, and then to 300 K in a few ps. VASP, in r²SCAN+rVV10 without spin, then relaxed each glass's atoms and volume at 0 K. Springs kept the hot anions from pairing. So fast a quench leaves more disorder than a real glass has, and the composition may really crystallise or unmix.", "cells": 6, "density": {"method": "The volume that VASP's r²SCAN+rVV10 gave after the learned potential's quench.", "known_error": "It was 4% from the measured density (root mean square) in 45 oxide glasses and dense films.", "g_per_cm3": 2.94}, "thermal_conductivity": {"method": "Calculated by the harmonic theory of Allen and Feldman, in r²SCAN+rVV10 without spin, by our plane-wave PAW DFT code. That relaxed each cell's atoms again at its volume, to 0.003 eV/Å, and found its force constants by perturbation theory, at 500 eV and Γ. They were interpolated to 4×4×4 wavevectors, with the long-ranged forces of the Born charges. A mode's diffusivity sums its couplings to the others by the heat flux, and we gave that sum's delta function a Gaussian's standard deviation of 1.7 meV, which is four spacings of the lower half of the modes. The modes have Bose–Einstein statistics, and the structure is frozen at every temperature. Anharmonicity, the long free paths of sound waves, any electrons' heat and a film's interfaces are left out.", "known_error": "It usually reads low, and it failed its check on films. For about 55 bulk oxide glasses at room temperature, it gave a median 0.8 of the measured value, and 0.65 to 1.1 for eight in ten. About a quarter of those were measured as diffusivities, which we multiplied by our own heat capacities. For 19 oxide and nitride films the median was 0.8 too, but that range was 0.5 to 1.6, and it predicted the changes between one laboratory's films no better than assuming none. In–Zn and In–Ga–Zn oxides read 0.45 to 0.75, and no oxide of Hf or Zr could be checked. Other temperatures are nearly unchecked, and the cold values can be much lower still, as Si₃N₄'s was at 100 K.", "numerical_tests": "In tests on three to fourteen oxide cells each, other k-points, a higher cutoff or HSE06 moved the value at 300 K by under 2%. Twice the atoms moved Al₂O₃'s by 2%, and SiO₂'s by −1 ± 8%. VASP's force constants, with our own sum, agreed within 3% in two cells.", "cautions": ["Some of these results are doubtful; see the notes after them."], "at_300_k_w_per_m_k": 1.27, "its_standard_error_over_the_cells": 0.02, "by_cell_at_300_k_w_per_m_k": {"1": 1.27, "2": 1.3, "3": 1.24, "4": 1.36, "5": 1.23, "6": 1.23}, "thermal_diffusivity_at_300_k_mm2_per_s": 0.604, "by_temperature_w_per_m_k": {"100 K": 0.483, "150 K": 0.768, "200 K": 0.986, "250 K": 1.15, "300 K": 1.27, "400 K": 1.44, "500 K": 1.54, "600 K": 1.6}, "notes_on_the_results": {"cautions": ["In cells 1, 2, 3, 4 and 5, halving or doubling the Gaussian changes the value at 100 K by 11 to 16%."]}}, "minimum_thermal_conductivity": {"method": "Cahill and Pohl's formula, for comparison, with the speeds of sound from Voigt's averages of VASP's r²SCAN+rVV10 elastic constants. For those a learned potential proposed how the ions follow a strain.", "known_error": "For about 75 oxides and nitrides, the value at 300 K was a median 1.0 times the measured one, and 0.7 to 1.6 for eight in ten. Such cells' Young's moduli average about a fifth under the measured ones, so the speeds are probably a tenth low.", "longitudinal_and_transverse_speeds_km_per_s": [8.71, 5.01], "at_300_k_w_per_m_k": 1.5, "at_high_temperature_w_per_m_k": 2.1}, "thermodynamics": {"method": "Our harmonic sums over the same r²SCAN+rVV10 modes of our DFT code, at constant volume.", "known_error": "They weren't checked against measurements. They leave out anharmonicity, expansion, the glass transition and the configurational entropy.", "heat_capacity_j_per_g_k": {"100 K": 0.19, "150 K": 0.347, "200 K": 0.49, "250 K": 0.614, "300 K": 0.717, "400 K": 0.871, "500 K": 0.972, "600 K": 1.04}, "vibrational_entropy_at_300_k_j_per_k_and_mole_of_atoms": 11.3, "zero_point_energy_mev_per_atom": 105.0}, "vibrations": {"method": "Our sums over the same harmonic r²SCAN+rVV10 modes and Allen–Feldman diffusivities of our DFT code, with the cells pooled. A participation ratio is 1 where all atoms share a mode's energy equally.", "known_error": "They weren't checked against measurements. In four cells of various glasses, VASP's wavenumbers agreed within about 5 cm⁻¹ (root mean square). So small a cell describes the lowest band poorly, and overstates a localised mode's participation ratio.", "columns": ["per cent of the modes", "their mean diffusivity in mm²/s", "per cent of the conductivity at 300 K", "their mean participation ratio at Γ", "per cent of the infrared intensity at Γ, by the Born charges of every cell"], "by_wavenumber_per_cm": {"0 to 100": [1.5, 1.855, 8.0, 0.2, 0.2], "100 to 200": [8.6, 0.884, 20.9, 0.47, 0.7], "200 to 300": [12.8, 0.715, 23.1, 0.47, 1.9], "300 to 400": [13.6, 0.635, 19.6, 0.48, 4.3], "400 to 500": [11.9, 0.512, 12.1, 0.46, 7.3], "500 to 600": [8.8, 0.442, 6.4, 0.41, 6.8], "600 to 700": [8.8, 0.362, 4.3, 0.36, 9.4], "700 to 800": [8.2, 0.226, 2.0, 0.27, 14.2], "800 to 900": [7.6, 0.204, 1.3, 0.2, 18.8], "900 to 1000": [7.6, 0.224, 1.1, 0.2, 19.0], "1000 to 1100": [6.4, 0.256, 0.8, 0.16, 11.7], "1100 to 1200": [3.7, 0.256, 0.3, 0.12, 4.8], "1200 to 1300": [0.6, 0.088, 0.0, 0.03, 0.9]}}, "dielectric_response": {"method": "Perturbation theory in r²SCAN+rVV10 by our DFT code, on a shifted 2×2×2 mesh, with the ions' part from the harmonic modes at Γ. One soft mode can dominate that part in a cell, so these are medians over every cell.", "known_error": "These weren't themselves checked against measurements. In 356 oxide cells both constants were a median 2% above those of a method in VASP, whose static constant erred by about 25% against measured oxides. That one was 1.6 to 1.8 times too high for five of nine films with much La or Zr, and only 0.4 to 0.6 of the four highest measured constants, those of Nb₂O₅, SrTa₂O₆, LaLuO₃ and a bismuth borate.", "electronic_dielectric_constant": 3.41, "static_dielectric_constant": 7.55, "mean_born_charges_e": {"Al": 2.79, "N": -2.29, "O": -1.95, "Si": 3.22}}, "run_times": ["r²SCAN+rVV10 relaxation, perturbation theory with a field and Allen–Feldman sums in our DFT code, 6 runs (98 to 103 atoms): 224 to 402 s each on 16 vCPUs (AMD EPYC)."]}